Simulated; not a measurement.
{"formula": "Mo3PdN", "space_group": "Pm-3m", "property": "orbital make-up of the electronic states", "method": {"name": "r²SCAN, with Löwdin's projections of the states", "program": "our DFT code", "known_error": "In our tests on 61 crystals, our DFT code and VASP agreed within 0.05 eV on a centre and 1 point on a share nine times in ten, but another choice of orbitals often changes a share by 10 to 60% of itself, and typically moves a centre by 0.1 eV, or by 0.3 for an early metal's d and 0.7 for a metal's p."}, "notes": ["Our DFT code projects the states on free atoms' orbitals, made orthogonal by Löwdin's method, and our own script averages over energy, so counts and shares are approximate.", "A shell's centre is the mean energy of the middle 80% of its filled states, over all its element's atoms, and its marks are the means around their 10% and 90% points. Its count includes its share of the bonds, so a formally empty shell has one too.", "What a shell has below the lowest energy that is counted, as in the 2s bands of N, O and F, is left out, so its count can be short.", "Energies are from the Fermi level, and states are counted down to −12 eV. A shell may have gaps between its marks, so its centre is a mean and needn't be a level. Weight in a distant band can pull a mark far out, and the centre too.", "Densities of states are of both spins, and are converged to about 5%, except beside narrow peaks and in dips. Those at the Fermi level are averaged over about 0.1 eV, so beside a steep edge they take in its tail.", "The rest of the states lies in shells that aren't named, such as most elements' outer s, or in no orbital, as between the atoms. Most metals' empty p shells aren't projected on, so their neighbours' counts and shares take in part of that weight."], "values": {"filled_shells": {"Mo 4d": {"electrons_per_atom": 5.0, "centre_eV": -2.72, "lower_mark_eV": -6.5, "upper_mark_eV": -0.5}, "Pd 4d": {"electrons_per_atom": 9.1, "centre_eV": -3.56, "lower_mark_eV": -4.7, "upper_mark_eV": -1.5}, "N 2p": {"electrons_per_atom": 4.0, "centre_eV": -6.86, "lower_mark_eV": -8.5, "upper_mark_eV": -3.8}}, "states_at_the_fermi_level_per_eV_per_atom": 0.72, "mean_states_per_eV_per_atom_in_ranges_from_the_fermi_level": {"−1.5 to 0 eV": 0.78, "−0.3 to 0 eV": 0.75, "0 to 0.3 eV": 0.77, "0 to 1.5 eV": 0.65}, "shares_at_the_fermi_level_percent": {"Mo 4d": 80, "Pd 4d": 9, "N 2p": 3, "the rest": 8}, "states_at_the_fermi_level_per_eV_per_atom_of_its_element": {"Mo 4d": 0.96, "Pd 4d": 0.33, "N 2p": 0.12}}, "structure": {"cell": {"a": 4.082}, "sites": [["Mo", "3c", 0, 0.5, 0.5], ["Pd", "1a", 0, 0, 0], ["N", "1b", 0.5, 0.5, 0.5]], "relaxed_in": "r²SCAN", "starting_structure": "a calculated one from the Open Quantum Materials Database"}, "ground_state": {"method": "r²SCAN", "program": "our DFT code", "energy_above_hull_meV_per_atom": 113, "magnetic_order": "none"}, "notes_on_the_results": {"notes": ["Within 1.5 eV of the Fermi level the density of states, per eV and atom and averaged over about 0.1 eV, is highest (1.02) at +0.45 eV. Within 1.5 eV of the Fermi level it is lowest (0.44) at +0.85 eV."]}, "run_times": {"this_property": ["Our DFT code, r²SCAN single point with density of states (5 atoms, 9×9×9 k-mesh, 16×16×16 k-mesh for the density of states): 19 s on 4 vCPUs (Intel Xeon)."]}}